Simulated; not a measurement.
{"formula": "BaAg2Zn", "space_group": "R3m", "property": "optical response and colour of a metal", "method": {"name": "r²SCAN", "program": "dft", "known_error": "In our tests on 21 metals, its reflectance near 633 nm missed the measured one by 4 percentage points in the median, but by 19 to 28 in copper, TiN and AuAl₂, and in an earlier test by 38 in VN."}, "notes": ["The spectrum is that of independent particles, without local fields or spin–orbit coupling. The free electrons' damping isn't calculated, but taken as 0.1 eV. The transitions between bands are smeared by 0.1 eV, and their lifetimes, which would smooth peaks and dips, are left out.", "A reflectance is a flat surface's at normal incidence, and the colour is that of its mirror reflection in daylight. They and ε are means over polarisations. The film is free-standing and has that mean ε, and the sunlight is AM1.5G. The sphere is far smaller than the wavelength, and a value for a range is a mean over photon energy.", "r²SCAN puts the filled d bands of Ag too high, so any transitions from them begin too low, in a true metal by some tenths of an eV.", "The lowest plasmon is taken as the first energy at which ε₁ rises through zero with an ε₂ under 2, or under 5 if that zero is sharp. The strongest peak of energy loss can lie far higher."], "caution": "The crystal's structure or ground state is in some doubt; see the notes after the results.", "structure": {"cell": {"a": 4.659, "c": 16.9}, "sites": [["Ba", "3a", 0, 0, 0], ["Ag", "3a", 0, 0, 0.1955], ["Ag", "3a", 0, 0, 0.4869], ["Zn", "3a", 0, 0, 0.8028]], "relaxed_in": "r²SCAN", "starting_structure": "a calculated one from the Alexandria database"}, "values": {"unscreened_plasma_energy_of_free_electrons_eV": 4.69, "least_unscreened_plasma_energy_over_polarisations_eV": 2.82, "polarisation_of_plasmon_and_onset": "across c", "lowest_plasmon_eV": 7.4, "interband_onset_eV": null, "reflectance_percent": {"450 nm": 57, "550 nm": 64, "633 nm": 66, "650 nm": 66}, "permittivity_at_633_nm": {"ε1": -9.5, "ε2": 9.4}, "interband_ε2": {"0.5 eV": 57, "0.75 eV": 43, "1 eV": 36, "1.25 eV": 17, "1.5 eV": 15, "2 eV": 8.7, "3 eV": 4.3, "5 eV": 4.2}, "plasmonic_quality_−ε1/ε2_at_633_nm": 1.0, "colour_CIELAB": {"L*": 84, "a*": -1, "b*": 6, "C*": 6}, "sunlight_absorbed_by_an_opaque_piece_percent": 34, "daylight_through_a_10_nm_film_percent": 46, "width_of_hyperbolic_range_eV": 0.0, "absorption_of_a_small_sphere_in_water_um2_per_um3": {"400 to 700 nm": 37, "700 to 1350 nm": 5.5}, "mean_interband_ε2_from_800_to_2500_nm": 32}, "ground_state": {"method": "r²SCAN", "program": "dft", "energy_above_hull_meV_per_atom": 61, "magnetic_order": "none"}, "notes_on_the_results": {"notes": ["The free electrons' plasma energy is 4.69 eV (5.4 across c and 2.8 along c). The plasmon is given for light polarised across c, where the crystal conducts best. With the transitions between bands, the lowest plasmon lies at 7.40 eV, where that polarisation's ε₁ rises through zero and ε₂, with the free electrons' part, is 1.1. By axis, the lowest plasmons are: 7.40 eV across c and none under 8 eV (a zero at 0.50 eV is too damped) along c.", "Up to 8 eV, the mean ε₂ of the transitions between bands has local peaks of 56 at 0.5 eV and 4.4 at 5.2 eV. For light polarised across c, the ε₂ of the transitions between bands is already over 1 at 0.3 eV, the lowest energy that is looked at, so no onset is given. A clear window, in which it stays under 1 just above the plasmon, is looked for only where the plasmon lies under 5 eV.", "At 633 nm, by axis, ε is −14 + 9.2i across c and −0.81 + 9.8i along c. Depending on the polarisation, it reflects 76% across c and 44% along c, a contrast of 33 points by the unrounded values.", "Between 0.5 and 5 eV, a small sphere of it in water absorbs with its most prominent peak at 3.08 eV, where its cross-section for each volume is 91 μm² per μm³ and ε is −3.3 + 2.7i for the polarisation that absorbs most. The sphere's plasmon needs ε₁ near −3.5 and a small ε₂.", "From 2.27 eV to 3.29 eV, ε₁ is negative for one polarisation and positive for another, and that is the widest of several such stretches. But to count as hyperbolic it has to be larger in size than ε₂ in both, and no such range is 0.05 eV wide. Within that stretch it comes nearest at 3.03 eV, where ε is −3.7 + 2.7i across c and 1.9 + 7.7i along c.", "The remaining notes are on the crystal's structure and ground state.", "Another structure of this formula, one from OQMD in space group R-3m, lies 15 meV per atom below the crystal."]}, "run_times": {"this_property": ["r²SCAN single point with independent-particle optics (4 atoms, 675 k-points, 66 bands, k·p interpolation between the k-points): 71 s on 4 vCPUs (Intel Xeon)."]}}